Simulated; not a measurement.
{"formula": "Ag2Cr2PS6", "space_group": "C2/m", "property": "effective masses", "method": {"name": "r²SCAN without spin–orbit coupling or phonons, as the bare bands' conductivity masses, averaged over each edge's carriers at 300 K", "program": "The DFT code and BoltzTraP2 26.3.1"}, "notes": ["A carrier's mass is the harmonic mean over directions.", "The distance to the next band is the least at one k-point, among the states within 0.1 eV of the edge.", "The moments are held in their order, which a real crystal may have lost at 300 K. Another order, even of nearly the same energy, can halve or double a heavy mass.", "The remaining notes are on the crystal's structure and ground state.", "r²SCAN can choose the wrong magnetic order, or give one to a crystal that really has none."], "caution": "Some of these results are doubtful; see the notes after them.", "values": {"electron_mass_mₑ": 6.7, "electron_masses_by_direction_mₑ": {"along b": 4.6, "at 13° from [101]": 7.5, "at 5° from [10−1]": 9.9}, "electron_density_of_states_mass_mₑ": 11, "effective_density_of_conduction_states_at_300_K_per_cm3": 8.7e+20, "distance_to_the_next_conduction_band_of_its_spin_eV": 0.11, "hole_mass_mₑ": 1.5, "hole_masses_by_direction_mₑ": {"along b": 0.78, "along a": 1.4, "along c": 41}, "hole_density_of_states_mass_mₑ": 5.9, "effective_density_of_valence_states_at_300_K_per_cm3": 3.6e+20, "distance_to_the_next_valence_band_of_its_spin_eV": 0.56}, "structure": {"cell": {"a": 6.021, "b": 10.37, "c": 6.864, "beta": 90.17}, "sites": [["Ag", "4g", 0, 0.1437, 0], ["Cr", "4h", 0, 0.337, 0.5], ["P", "2c", 0, 0, 0.5], ["S", "4i", 0.3233, 0, 0.6872], ["S", "8j", 0.1633, 0.1642, 0.3169]], "relaxed_in": "r²SCAN", "starting_structure": "a calculated one from the Alexandria database"}, "ground_state": {"method": "r²SCAN", "program": "dft", "energy_above_hull_meV_per_atom": 80, "magnetic_order": "antiferromagnetic"}, "notes_on_the_results": {"notes": ["The magnetic cell is twice as large as the crystal's primitive cell. That folds the bands, so the next band can be the same one, brought from another wavevector.", "The remaining notes are on the crystal's structure and ground state.", "Without a U, the gap in r²SCAN of a compound with moments on an open d shell can be several times too narrow."], "on_the_method": {"known_error": "We have no test on magnets or on bands as narrow as its electrons', whose masses depend strongly on the functional, and whose real carriers often hop as small polarons."}}, "run_times": {"this_property": ["r²SCAN single point with band energies, 7 runs (22 atoms, 96 k-points, spin-polarised): from 19 s (bands at 1 k-point) to 1.9 min (bands at 320 k-points) on 16 vCPUs (AMD EPYC), summing to 8.6 min.", "BoltzTraP2, band interpolation and Boltzmann transport (22 atoms, 8 bands, 640 irreducible k-points): 18 s on 4 vCPUs (AMD EPYC).", "Together these used 2.3 vCPU-hours."]}}